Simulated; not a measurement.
{"formula": "Ca2Pd2Si", "space_group": "Fdd2", "property": "surface energy and work function", "of": {"face": "(0 1 0)", "terminations": ["Si, with Ca at 0.71 Å beneath it as cut", "Ca, with 2 Pd at 1.19 Å beneath it as cut"]}, "method": {"name": "r²SCAN on a slab", "program": "dft", "known_error": "In our r²SCAN tests, work functions were 0.2 eV too low on average and up to 0.7 (37 faces of 16 crystals), and five elements' mean surface energies within 21% of measurement; compounds' are untested."}, "notes": ["The surface stress is rough: in our test on one face of a metal, it went from 0.8 to 1.9 N/m with the mesh and the thickness.", "The slab's two sides differ, so its energy and stress are their means, and any pair of numbers is in the order of the terminations.", "The slab is bare and stoichiometric. A learned potential (PET-OMat) chose its cut and starting positions, from which r²SCAN relaxed it, with its middle held. A reconstruction may have been missed, and no other thickness was tried."], "values": {"mean_surface_energy_J_per_m2": 1.2, "work_function_eV": [3.56, 2.59], "mean_tensile_surface_stress_averaged_over_directions_N_per_m": 1.2, "outer_atoms_move_out_from_slab_middle_A": [{"Si": -0.24}, {"Ca": -0.21}]}, "structure": {"cell": {"a": 9.905, "b": 15.155, "c": 5.597}, "sites": [["Ca", "16b", 0.0839, 0.2033, 0], ["Pd", "16b", 0.0925, 0.1276, 0.4958], ["Si", "8a", 0, 0, 0.2769]], "relaxed_in": "r²SCAN", "starting_structure": "a calculated one, made by putting other elements into a structure from the Materials Project or the Crystallography Open Database and relaxing it with the learned potential PET-OMat", "slab": {"atoms": 20, "thickness_A": 15.2, "surface_cell": {"a": 5.6, "b": 5.69, "gamma": 119.5}}}, "ground_state": {"method": "r²SCAN", "program": "dft", "energy_above_hull_meV_per_atom": 0, "magnetic_order": "none"}, "notes_on_the_results": {"notes": ["The cut breaks 14.4 Ca–Pd (3.09 to 3.10 Å), 10.8 Ca–Ca (3.55 to 3.58 Å), 10.8 Ca–Si (3.20 to 3.45 Å) and 7.2 Pd–Si (2.43 to 2.47 Å) bonds per nm², besides 3.6 Ca–Si (3.55 Å) contacts, for the two new faces together.", "Another cut of this face gives 1.17 J/m², as the mean of its two sides.", "Another cut of this face gives 1.19 J/m²."]}, "run_times": {"this_property": ["The learned potential PET-OMat, first guess at the structure, which DFT may not use (10 atoms): 8 s on 4 vCPUs (AMD EPYC).", "The learned potential PET-OMat, screening and relaxations of candidate slabs, 3 runs (at most 112 atoms): from 42 s (1 face) to 3.3 min (13 faces) on 16 vCPUs (Intel Xeon), summing to 4.7 min.", "r²SCAN relaxation in a fixed cell, 7 runs (cell with vacuum): from 45 s (20 atoms, 49 k-points, 5 steps) to 3.3 min (60 atoms, 21 k-points, 5 steps) on 16 vCPUs (AMD EPYC), summing to 11 min.", "r²SCAN single point, 14 runs: from 27 s (10 atoms, 900 k-points) to 3.4 min (60 atoms, 40 k-points, cell with vacuum) on 16 vCPUs, summing to 20 min.", "Together these used 9.7 vCPU-hours.", "These runs were for 7 cuts of its faces together."]}}